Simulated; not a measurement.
{"formula": "CuGaSe2", "space_group": "I-42d", "property": "barrier to an ion's migration", "of": {"ion": "Cu", "charge": 1, "mechanism": "interstitial", "path": "the easiest that leads in all three directions"}, "method": {"name": "r²SCAN in a supercell, on paths from nudged elastic bands in the learned potential PET-MAD", "program": "The DFT code, with UPET 0.3.1 and ASE 3.30 for the paths", "known_error": "For insulators' own interstitials we have compared only four barriers with measurements, and plain r²SCAN was 0.2 to 0.4 eV too low for F in three fluorites, and 0.06 for Ag in AgBr."}, "notes": ["The barrier is the least energy, above the lowest form of one isolated interstitial, at which the hops that were found join into one network in three directions. The energy to make the interstitial, its binding to other defects, and zero-point motion are left out.", "The supercell has 64 atoms and repeats every 11.2 Å, with the crystal's lattice held. The interstitial is made by adding Cu⁺, against a uniform background charge, so no polaron goes with it.", "The potential's own values, the hops' lengths and the size corrections come from structures that the learned potential PET-MAD relaxed and DFT didn't. The potential was trained on r²SCAN, and has no notion of charge.", "Each energy has its own size correction, for the strain between the defect and its periodic copies, which the potential finds in a cell of 320 atoms.", "Fixed settings of the search for hops, unless a run says otherwise: BFGS relaxes the defect's forms to 0.015 eV/Å or for 150 steps, whichever comes first. A band starts with 5 to 9 images between its ends, and has springs of 1 eV/Å² and the improved tangent. FIRE moves it to 0.3 eV/Å or for 25 steps, and then, with its top image climbing and looser limits for the others, to 0.04 eV/Å or for 80 steps. A band that passes a resting place is split there. A top image that hasn't settled is then moved on its own, by BFGS. A hop is given up if its ends relax to other places, if over 0.12 eV/Å is left on its top image, or if an atom jumps over 2.2 Å between images. In a larger cell BFGS relaxes each form and saddle to 0.01 eV/Å or for 110 steps, with a saddle kept from moving along its band. Any band still running 120 minutes into the search is stopped, and so is any relaxation at 180 minutes.", "Fixed settings of DFT's correction of a hop: it takes up to 10 quasi-Newton steps, which start from the potential's force constants and move no atom over 0.2 Å. They end once the next is predicted to change the energy by under 0.02 eV, or 0.06 after the last that is allowed, and that change is added. A saddle whose first forces reach 0.15 eV/Å (rms) is also tested by a step off it, if any step is left.", "The remaining notes are on the crystal's structure and ground state.", "r²SCAN puts Cu's and Ag's filled d levels too high, so such a compound's gap is typically 0.6 to 1.1 eV too narrow, and can close."], "caution": "Some of these results are doubtful; see the notes after them.", "structure": {"cell": {"a": 5.608, "c": 11.097}, "sites": [["Cu", "4a", 0, 0, 0], ["Ga", "4b", 0, 0, 0.5], ["Se", "8d", 0.2464, 0.25, 0.125]], "relaxed_in": "r²SCAN", "starting_structure": "a measured one from the Crystallography Open Database"}, "values": {"barrier_in_all_three_directions_eV": 0.24, "hops_calculated_in_DFT": [{"between": "form B and form C", "atoms_move_by_Å": [1.35, 1.29], "saddle_above_the_lowest_form_eV": 0.24}, {"between": "form B and form C", "atoms_move_by_Å": [1.34, 1.2], "saddle_above_the_lowest_form_eV": 0.24}], "energy_above_the_lowest_form_eV": {"form A": 0.0, "form B": 0.03, "form C": 0.24}, "size_correction_in_the_barrier_eV": 0.0, "by_the_learned_potential_alone": {"barrier_in_all_three_directions_eV": 0.25, "energies_along_the_limiting_hop_without_size_correction_eV": [0.12, 0.14, 0.18, 0.22, 0.25, 0.24, 0.22], "limiting_hop_bows_by_Å": 0.0}}, "ground_state": {"method": "r²SCAN", "program": "dft", "energy_above_hull_meV_per_atom": 0, "magnetic_order": "none"}, "notes_on_the_results": {"notes": ["As the potential relaxes it, without DFT, the interstitial can rest in several forms. Form A is at (0.00, 0.00, 0.25), with 4 Se at 2.50 Å and 3 Ga at 2.88 to 2.95 Å. Form B, which is 0.12 eV higher, is at (0.11, 0.62, 0.05), with 3 Se at 2.37 to 2.42 Å and 1 Ga at 2.55 Å. Form C, which is 0.22 eV higher, is a pair of Cu atoms 2.38 Å apart, in place of one on a site of Cu. Form D, which is 0.21 eV higher, is a pair of Cu atoms 2.38 Å apart, in place of one on a site of Cu.", "The limiting hop runs uphill nearly all the way, so the barrier is the interstitial's own energy at its upper end, from which it has next to no barrier against falling back. For the lowest interstitial, the other forms and the other saddle, DFT's energy is that of a structure which the potential relaxed and DFT didn't, since DFT's forces on it were already small. The path also needs 1 other kind of hop, with a lower saddle, which this calculation left to the potential.", "Where the potential has the limiting hop's saddle, the Cu that moves farthest has 3 Se at 2.28 to 2.43 Å and 1 Cu at 2.39 Å (of the other atoms the nearest is Cu, at 3.08 Å). On the site that it leaves, its nearest Se are 4 at 2.41 Å. If its nearest Se at the saddle had stayed where they are in the perfect crystal, they would be 2.05 to 2.46 Å away.", "On the potential's interstitial and saddle, r²SCAN found forces of 0.03 eV/Å (rms). Relaxing the saddle in r²SCAN moved atoms by up to 0.20 Å. That took 1 step for the saddle.", "The easiest path, which crosses the crystal along a, or along a like direction in a separate row, takes 0.10 eV, by a calculation that rests partly on structures which only the potential relaxed.", "In the supercell the potential has 0.22 eV for the saddle that limits its own easiest path, and on the same structures, with no atom moved, a second potential, PET-OMat, has 0.21 eV.", "The search follows a limited number of forms and hops, and can miss a lower path. Of 23 candidate hops, 11 were followed to a saddle, and 5 of those proved to be several hops in a row."]}, "run_times": {"this_property": ["The learned potential PET-MAD, relaxations and nudged elastic bands for an interstitial's hops (65 atoms, at least 11 paths, minima and saddles relaxed again with 321 atoms): 9.0 min on 16 vCPUs (AMD EPYC).", "The learned potential PET-MAD, finite-difference Hessian to precondition DFT's steps, 5 runs (65 atoms): 88 s to 1.9 min each on 4 vCPUs (AMD EPYC), summing to 8.0 min.", "r²SCAN single point, 6 runs (65 atoms, 9 k-points, charged cell): 69 s to 3.6 min each on 16 vCPUs, summing to 13 min.", "Together these used 6.5 vCPU-hours."]}}